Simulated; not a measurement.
{"formula": "CsAgCeCl6", "space_group": "P-31c", "property": "electric field gradients and quadrupole couplings", "method": {"name": "r²SCAN+rVV10", "program": "dft", "known_error": "In our tests on 74 crystals, 83 quadrupole couplings of various elements lay typically 10% from the measured ones, and within 25% four times in five, though small ones can be far off."}, "notes": ["The gradients are for atoms at rest. Vzz is the tensor's principal value of largest size. A coupling is the size of eQVzz/h, for the isotope's tabulated quadrupole moment Q (Stone, IAEA, INDC(NDS)-0833, 2021).", "Spin–orbit coupling is left out, which can move the gradients at and beside Ce. In our tests it moved some heavy elements' by next to nothing, and Bi's in Bi₂Se₃ by over half.", "The remaining notes are on the crystal's structure and ground state.", "r²SCAN+rVV10 puts Cu's and Ag's filled d levels too high, so such a compound's gap is typically 1 to 2 eV too narrow, and can close."], "structure": {"cell": {"a": 6.751, "c": 15.987}, "sites": [["Cs", "2b", 0, 0, 0], ["Ag", "2c", "1/3", "2/3", 0.25], ["Ce", "2d", "2/3", "1/3", 0.25], ["Cl", "12i", 0.0091, 0.36, 0.6526]], "relaxed_in": "r²SCAN+rVV10", "starting_structure": "a calculated one from the Alexandria database"}, "values": {"sites": {"Cs": {"Vzz_1e21_V_per_m2": -6.66, "asymmetry": 0.0, "isotope": "133Cs", "quadrupole_coupling_size_MHz": 0.552, "highest_NQR_line_MHz": 0.118}, "Ag": {"Vzz_1e21_V_per_m2": 0.8, "asymmetry": 0.0}, "Ce": {"Vzz_1e21_V_per_m2": null}, "Cl": {"Vzz_1e21_V_per_m2": -4.34, "asymmetry": 0.1, "Vzz_axis": "at 90° to its shortest bond (to Ce)", "isotope": "35Cl", "quadrupole_coupling_size_MHz": 8.58, "highest_NQR_line_MHz": 4.3}}}, "ground_state": {"method": "r²SCAN+rVV10", "program": "dft", "energy_above_hull_meV_per_atom": 59, "magnetic_order": "none"}, "notes_on_the_results": {"notes": ["In 10²¹ V/m², Vzz comes out as −3.64 (asymmetry 0.00) at Ce. That isn't given as a value, since the f shell may be partly filled, and this calculation can't be relied on for which of its orbitals are filled.", "Among the atoms of Cl, Vzz lies along 3 different directions.", "By Löwdin's projections, Cl's p orbital along the axis of Vzz holds 1.86 electrons, and the two across it 1.77 each on average. These counts move charge from anions to cations, so they compare only between sites with like neighbours, and to about 0.03 electron. In our tests an imbalance of under 0.2 electron followed the gradient poorly."]}, "run_times": {"this_property": ["r²SCAN+rVV10 single point with electric field gradients (18 atoms, 75 k-points): 33 s on 16 vCPUs (Intel Xeon).", "r²SCAN+rVV10 single point (18 atoms, 75 k-points): 46 s on 16 vCPUs (Intel Xeon).", "Together these used 21 vCPU-minutes."]}}